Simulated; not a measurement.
{"formula": "Cs3Ag2I7", "space_group": "I4/mmm", "property": "orbital make-up of the electronic states", "method": {"name": "r²SCAN+rVV10, with Löwdin's projections of the states", "program": "our DFT code", "known_error": "In our tests on 61 crystals, our DFT code and VASP agreed within 0.05 eV on a centre and 1 point on a share nine times in ten, but another choice of orbitals often changes a share by 10 to 60% of itself, and typically moves a centre by 0.1 eV, or by 0.3 for an early metal's d and 0.7 for a metal's p."}, "notes": ["Our DFT code projects the states on free atoms' orbitals, made orthogonal by Löwdin's method, and our own script averages over energy, so counts and shares are approximate.", "A shell's centre is the mean energy of the middle 80% of its filled states, over all its element's atoms, and its marks are the means around their 10% and 90% points. Its count includes its share of the bonds, so a formally empty shell has one too.", "Energies are from the Fermi level, and states are counted down to −12 eV, or −17 for Cs 5p and I 5p. A shell may have gaps between its marks, so its centre is a mean and needn't be a level. Weight in a distant band can pull a mark far out, and the centre too.", "Densities of states are of both spins, and are converged to about 5%, except beside narrow peaks and in dips. Those at the Fermi level are averaged over about 0.1 eV, so beside a steep edge they take in its tail.", "The empty d shell of Cs isn't projected on, though those of Ca, Sr and Ba are. So the other atoms' figures take in part of that weight, and can read up to about a fifth higher than they would beside one of those three.", "The rest of the states lies in shells that aren't named, such as most elements' outer s, or in no orbital, as between the atoms. Most metals' empty p shells aren't projected on, so their neighbours' counts and shares take in part of that weight.", "These states are calculated without spin–orbit coupling, which would split Cs 5p and I 5p."], "caution": "The crystal's structure or ground state is in some doubt; see the notes after the results.", "values": {"filled_shells": {"Cs 5p": {"electrons_per_atom": 6.0, "centre_eV": -7.64, "lower_mark_eV": -7.7, "upper_mark_eV": -7.5}, "Ag 4d": {"electrons_per_atom": 9.7, "centre_eV": -4.01, "lower_mark_eV": -4.7, "upper_mark_eV": -2.4}, "I 5p": {"electrons_per_atom": 5.5, "centre_eV": -1.59, "lower_mark_eV": -3.9, "upper_mark_eV": -0.6}}, "states_at_the_fermi_level_per_eV_per_atom": 0.23, "mean_states_per_eV_per_atom_in_ranges_from_the_fermi_level": {"−1.5 to 0 eV": 1.24, "−0.3 to 0 eV": 0.28, "0 to 0.3 eV": 0.25, "0 to 1.5 eV": 0.11}, "shares_at_the_fermi_level_percent": {"I 5p": 80, "Ag 4d": 17, "the rest": 3}, "states_at_the_fermi_level_per_eV_per_atom_of_its_element": {"Ag 4d": 0.23, "I 5p": 0.31}}, "structure": {"cell": {"a": 5.772, "c": 29.963}, "sites": [["Cs", "2a", 0, 0, 0], ["Cs", "4e", 0, 0, 0.1794], ["Ag", "4e", 0, 0, 0.4028], ["I", "2b", 0, 0, 0.5], ["I", "4e", 0, 0, 0.3062], ["I", "8g", 0, 0.5, 0.0913]], "relaxed_in": "r²SCAN+rVV10", "starting_structure": "a calculated one from the Alexandria database"}, "ground_state": {"method": "r²SCAN+rVV10", "program": "our DFT code", "energy_above_hull_meV_per_atom": 8, "magnetic_order": "none"}, "notes_on_the_results": {"notes": ["Within 1.5 eV of the Fermi level the density of states, per eV and atom and averaged over about 0.1 eV, is highest (1.90) at −0.90 eV. It stays above half of that from −2.03 to −0.38 eV, which reaches beyond those 1.5 eV. Within 1.5 eV of the Fermi level it is lowest (0.000) at the upper end of that range.", "The remaining notes are on the crystal's structure and ground state.", "By the formula's charges, there are holes on its Ag or its anions, which r²SCAN+rVV10 may spread too far. So the real crystal may have moments or a gap, as most other salts with such holes do in our calculations."]}, "run_times": {"this_property": ["Our DFT code, r²SCAN+rVV10 single point with density of states (12 atoms, 6×6×6 k-mesh, 12×12×12 k-mesh for the density of states): 64 s on 16 vCPUs (Intel Xeon)."]}}